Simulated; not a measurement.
{"material": "amorphous SiO₂/largely crystalline HfO₂ with an oxide layer of 75% La and 25% P", "family": "dipole layers between amorphous silica and largely crystalline hafnia", "design": {"dopant": "La", "codopant": "P", "share": 25}, "added_cations_1e14_per_cm2": {"La": 5.44, "P": 1.81}, "method": "Learned potentials made this structure. NEP89 quenched the two films, and PET-MAD relaxed them, and then, with every mass set to 25 u, melted the middle of the stack at 5000 K, held it at 3200 K for 4.5 ps, cooled it to 1400 K in 9 ps and then to 100 K, and relaxed it. r²SCAN at 500 eV (PAW, Γ point, dipole correction) then relaxed it for up to 12 steps, towards 0.12 eV/Å. Atoms tagged 0 stayed where the potentials put them, and those tagged 2 moved as one body. The undoped stacks' and crystalline oxides' values were calculated beforehand in the DFT code, with the same PAW files. A threshold shift is the vacuum step of a blank, which is the same stack with a layer of HfO₂, less this stack's. In trials with P alone, no chain of bonds joined the silica to the hafnia in 3 of 16 cells. The shift of such a cell is that of two separate faces with the oxide between them, and not of a bonded gate stack.", "check_against_measurements": "This method missed its check: for six elements, differences between mean shifts were 0.32 V off, where 0.25 was allowed and predicting no change gives 0.44. That supports a large change's direction, and not its size. The other quantities are unchecked. No measured shift was compared for P.", "limits": "There is no silicon channel, gate metal or fixed charge, and the layer was put at the interface by hand. The potentials have no explicit long-range electrostatics. PET-MAD's energies favour large dipoles more than r²SCAN's do, so it probably exaggerates differences between layers. The slab's free faces can set its gap. The melt's height is fixed by an assumed volume for each oxide, which the added thickness mostly repeats.", "note": "This is one small glass. Its step scatters from glass to glass by 0.6 to 1.2 V, depending on the layer, so only the mean of many is a prediction. A state's shares are as the DFT code divides it among the atoms, and another division would give other shares.", "zero_of_the_shifts": "The blank only adds HfO₂ to HfO₂, which should shift nothing, yet its vacuum step lies 0.26 ± 0.05 V from that of the stack with no layer, for an unknown cause. So the zero of these shifts is unsure by about that much, and those from the blank were mostly more negative than the measured ones.", "threshold_shift_of_all_cells_V": {"mean": -0.515, "standard_error": 0.074, "cells": 128, "mean_from_the_stack_with_no_layer": -0.25}, "r2SCAN": {"vacuum_step_hafnia_less_silica_eV": -1.183, "slab_gap_eV": 4.409, "highest_filled_state_shares": {"O": 0.94, "Si": 0.01, "Hf": 0.02, "La": 0.03, "P": 0.0}, "lowest_empty_state_shares": {"O": 0.41, "Si": 0.0, "Hf": 0.49, "La": 0.1, "P": 0.0}, "threshold_shift_V": -0.506, "largest_force_left_eV_per_angstrom": 0.096, "dopants": {"La": {"effective_coordination_number": 5.0, "oxygen_bond_angstrom": 2.408, "share_of_its_oxygens_on_Si": 0.19, "share_of_its_oxygens_on_Hf": 0.73}, "P": {"effective_coordination_number": 3.95, "oxygen_bond_angstrom": 1.539, "share_of_its_oxygens_on_Si": 0.0, "share_of_its_oxygens_on_Hf": 0.5}}, "Si_O_Si_bridges": 45, "oxygens_on_one_Si": 6, "O_O_bonds": 0}, "structure_from_the_learned_potentials": {"cell_angstrom": [10.5, 10.5, 30.0], "elements": "O O O O O O O O O Si O O Si Si O Si Si Si O O O O O O O Si O O O O O Si O O O O O O O O O O Si Si Si O Si O O O Si O O O Si Si O O Si Si Si O Si O Si Si O O Si O Si Si O Hf O O O O O O O Hf Hf O O O Hf Hf O Hf O O O Hf Hf O Hf O O O Hf O O O O O O Hf O O O O Hf O O Hf O Hf Hf O O O O Hf O Hf O O O O O Hf O Hf Hf O Hf Hf O Hf O Hf O O La La P O O O O P O O O O La La La O O O O O La O", "tags": "1001000100101011101011011101100011011110001100100000001011101111101100002221211212211121211222111111121212112122211111221221121112222212212221221111111111111111111111", "positions_angstrom": [[1.375, 0.376, 10.234], [7.977, 2.748, 7.001], [0.426, 9.484, 7.583], [3.985, 0.635, 10.238], [2.584, 2.646, 5.873], [4.185, 0.449, 6.334], [9.515, 9.741, 5.396], [1.577, 5.688, 10.02], [2.039, 4.202, 7.899], [7.746, 1.691, 8.196], [7.715, 0.603, 11.961], [6.371, 1.012, 7.739], [2.555, 1.208, 9.592], [0.568, 9.525, 5.956], [6.002, 4.471, 13.549], [5.474, 5.562, 9.618], [1.203, 5.706, 11.63], [9.56, 9.828, 8.371], [6.4, 9.488, 10.461], [1.297, 8.131, 5.459], [8.484, 6.194, 10.27], [2.802, 2.644, 10.426], [8.597, 4.931, 5.759], [8.244, 8.436, 11.969], [7.586, 2.132, 9.727], [3.956, 1.88, 11.348], [0.085, 3.268, 6.371], [7.742, 6.135, 12.8], [5.993, 7.088, 9.527], [8.351, 9.051, 7.615], [9.152, 0.88, 8.201], [5.559, 10.349, 6.992], [5.386, 2.501, 11.672], [10.35, 6.699, 11.936], [2.138, 6.81, 7.635], [2.453, 6.636, 12.232], [9.682, 9.622, 9.97], [6.454, 6.61, 15.157], [9.717, 4.248, 15.106], [9.245, 4.48, 8.343], [2.243, 1.184, 8.025], [7.773, 6.522, 7.71], [8.719, 6.878, 11.735], [3.814, 7.536, 12.123], [9.147, 3.828, 6.835], [1.614, 5.299, 5.576], [6.208, 3.841, 12.062], [8.038, 7.598, 5.374], [1.598, 0.23, 5.623], [6.657, 4.666, 8.97], [1.607, 3.85, 6.381], [4.051, 5.562, 8.893], [10.165, 6.702, 6.739], [6.602, 9.758, 5.852], [8.221, 1.928, 11.198], [1.216, 6.734, 6.3], [3.409, 1.463, 12.813], [5.122, 6.888, 12.824], [5.354, 8.572, 9.667], [2.69, 1.112, 6.456], [6.326, 6.111, 13.646], [1.085, 4.326, 12.405], [7.092, 9.609, 11.918], [4.061, 8.172, 10.631], [10.497, 0.114, 11.014], [8.066, 5.465, 8.891], [5.478, 4.953, 11.114], [5.973, 9.624, 13.073], [8.619, 6.443, 6.337], [5.19, 9.317, 8.224], [2.451, 5.576, 8.647], [8.099, 9.102, 6.003], [5.452, 3.99, 22.809], [3.982, 7.491, 24.196], [2.686, 2.244, 24.572], [0.599, 9.64, 17.083], [5.129, 9.24, 24.622], [9.523, 4.014, 19.006], [9.485, 1.968, 17.493], [7.982, 3.992, 22.619], [6.831, 3.689, 18.808], [6.568, 5.74, 23.1], [1.318, 2.244, 23.097], [3.97, 2.428, 20.574], [6.67, 5.805, 21.004], [1.73, 9.376, 20.749], [1.319, 9.242, 23.094], [0.138, 5.78, 19.257], [10.38, 2.24, 24.623], [2.81, 0.679, 20.491], [9.646, 0.042, 19.507], [2.687, 9.245, 24.569], [2.686, 5.746, 24.57], [3.982, 0.49, 24.199], [7.956, 3.991, 20.479], [6.649, 2.218, 20.983], [2.746, 4.05, 20.54], [4.249, 2.716, 17.635], [1.596, 3.858, 18.726], [4.086, 5.265, 19.943], [7.887, 0.536, 20.447], [2.732, 7.492, 22.612], [2.073, 2.363, 16.003], [5.127, 5.74, 24.622], [10.08, 5.6, 17.122], [7.936, 5.743, 24.576], [9.118, 2.239, 20.687], [4.212, 10.339, 13.835], [0.202, 3.993, 22.81], [6.891, 0.779, 18.781], [0.203, 7.493, 22.809], [10.38, 9.242, 24.622], [9.233, 7.492, 24.202], [6.694, 7.47, 18.895], [1.409, 2.275, 20.941], [5.44, 2.092, 19.166], [7.041, 9.208, 20.978], [9.574, 0.26, 16.423], [3.981, 3.99, 24.2], [7.982, 0.492, 22.617], [4.262, 0.27, 19.239], [7.938, 2.244, 24.577], [7.984, 7.491, 22.618], [2.722, 3.874, 17.049], [9.764, 7.722, 19.389], [6.569, 2.242, 23.102], [1.568, 0.763, 18.872], [1.351, 5.564, 20.853], [3.941, 8.156, 17.995], [2.732, 0.492, 22.613], [5.454, 0.492, 22.81], [9.235, 0.491, 24.2], [0.203, 0.492, 22.806], [1.317, 5.744, 23.096], [0.591, 9.209, 19.065], [5.129, 2.241, 24.626], [6.57, 9.242, 23.099], [0.022, 2.148, 19.288], [5.456, 7.491, 22.809], [9.232, 3.991, 24.203], [7.938, 9.244, 24.575], [7.945, 7.378, 20.418], [2.729, 3.992, 22.615], [10.379, 5.742, 24.624], [1.098, 8.589, 14.017], [1.054, 2.366, 13.81], [2.864, 7.251, 17.322], [0.305, 9.992, 12.429], [7.757, 3.312, 11.936], [2.359, 10.478, 14.71], [3.442, 5.831, 17.228], [0.086, 5.425, 15.615], [1.659, 7.245, 18.38], [9.136, 5.708, 20.631], [4.892, 10.197, 15.686], [9.832, 1.645, 11.17], [4.654, 7.301, 20.187], [8.29, 3.872, 16.965], [6.278, 8.439, 16.616], [8.072, 9.598, 16.275], [10.407, 6.724, 14.885], [9.991, 1.02, 14.734], [3.325, 8.752, 13.074], [1.542, 4.937, 15.644], [2.992, 0.295, 16.887], [2.494, 7.87, 16.007]]}, "structure_after_r2SCAN": {"cell_angstrom": [10.5, 10.5, 30.0], "elements": "O O O O O O O O O Si O O Si Si O Si Si Si O O O O O O O Si O O O O O Si O O O O O O O O O O Si Si Si O Si O O O Si O O O Si Si O O Si Si Si O Si O Si Si O O Si O Si Si O Hf O O O O O O O Hf Hf O O O Hf Hf O Hf O O O Hf Hf O Hf O O O Hf O O O O O O Hf O O O O Hf O O Hf O Hf Hf O O O O Hf O Hf O O O O O Hf O Hf Hf O Hf Hf O Hf O Hf O O La La P O O O O P O O O O La La La O O O O O La O", "tags": "1001000100101011101011011101100011011110001100100000001011101111101100002221211212211121211222111111121212112122211111221221121112222212212221221111111111111111111111", "positions_angstrom": [[1.378, 0.485, 10.254], [7.977, 2.748, 7.001], [0.426, 9.484, 7.583], [3.988, 0.685, 10.216], [2.584, 2.646, 5.873], [4.185, 0.449, 6.334], [9.515, 9.741, 5.396], [1.552, 5.747, 9.989], [2.039, 4.202, 7.899], [7.746, 1.691, 8.196], [7.717, 0.664, 11.938], [6.371, 1.012, 7.739], [2.568, 1.273, 9.575], [0.568, 9.525, 5.956], [5.96, 4.471, 13.544], [5.482, 5.597, 9.6], [1.16, 5.779, 11.586], [9.56, 9.828, 8.371], [6.389, 9.528, 10.469], [1.297, 8.131, 5.459], [8.453, 6.215, 10.277], [2.856, 2.74, 10.319], [8.597, 4.931, 5.759], [8.195, 8.501, 11.993], [7.538, 2.17, 9.703], [4.007, 1.992, 11.25], [0.085, 3.268, 6.371], [7.646, 6.197, 12.773], [5.985, 7.123, 9.486], [8.351, 9.051, 7.615], [9.152, 0.88, 8.201], [5.559, 10.349, 6.992], [5.447, 2.596, 11.53], [10.314, 6.794, 11.906], [2.138, 6.81, 7.635], [2.419, 6.677, 12.214], [9.703, 9.647, 9.972], [6.426, 6.477, 15.239], [9.089, 4.834, 14.978], [9.245, 4.48, 8.343], [2.243, 1.184, 8.025], [7.773, 6.522, 7.71], [8.661, 6.938, 11.736], [3.78, 7.585, 12.177], [9.147, 3.828, 6.835], [1.614, 5.299, 5.576], [6.226, 3.923, 12.029], [8.038, 7.598, 5.374], [1.598, 0.23, 5.623], [6.657, 4.666, 8.97], [1.607, 3.85, 6.381], [4.051, 5.562, 8.893], [10.165, 6.702, 6.739], [6.602, 9.758, 5.852], [8.178, 1.999, 11.169], [1.216, 6.734, 6.3], [3.45, 1.654, 12.718], [5.044, 6.933, 12.966], [5.354, 8.599, 9.68], [2.69, 1.112, 6.456], [6.28, 6.11, 13.682], [0.997, 4.392, 12.318], [7.039, 9.689, 11.943], [4.089, 8.192, 10.684], [10.452, 0.247, 10.939], [8.066, 5.465, 8.891], [5.502, 5.076, 11.129], [5.883, 9.755, 13.071], [8.619, 6.443, 6.337], [5.19, 9.317, 8.224], [2.451, 5.576, 8.647], [8.099, 9.102, 6.003], [4.827, 4.58, 22.606], [3.358, 8.08, 23.994], [2.062, 2.833, 24.369], [0.141, 10.175, 16.912], [4.504, 9.83, 24.419], [8.911, 4.569, 18.783], [8.951, 2.477, 17.233], [7.357, 4.582, 22.416], [6.196, 4.285, 18.618], [5.944, 6.33, 22.897], [0.693, 2.833, 22.894], [3.341, 3.023, 20.342], [6.061, 6.425, 20.809], [1.125, 9.966, 20.565], [0.695, 9.832, 22.892], [-0.482, 6.335, 19.047], [9.756, 2.83, 24.42], [2.185, 1.281, 20.286], [9.048, 0.584, 19.314], [2.063, 9.835, 24.366], [2.061, 6.336, 24.368], [3.358, 1.08, 23.996], [7.353, 4.554, 20.256], [6.027, 2.797, 20.786], [2.105, 4.636, 20.332], [3.694, 3.242, 17.395], [1.006, 4.388, 18.484], [3.461, 5.871, 19.836], [7.278, 1.108, 20.229], [2.108, 8.082, 22.409], [1.611, 2.808, 15.72], [4.502, 6.329, 24.419], [9.395, 6.255, 16.964], [7.312, 6.333, 24.373], [8.493, 2.804, 20.44], [4.041, 10.496, 13.766], [-0.423, 4.583, 22.607], [6.297, 1.381, 18.579], [-0.422, 8.082, 22.606], [9.756, 9.832, 24.419], [8.608, 8.082, 23.999], [6.202, 8.002, 18.673], [0.775, 2.856, 20.742], [4.836, 2.679, 18.974], [6.408, 9.773, 20.772], [9.107, 0.748, 16.201], [3.356, 4.579, 23.997], [7.358, 1.082, 22.415], [3.66, 0.832, 19.067], [7.314, 2.834, 24.374], [7.359, 8.081, 22.415], [2.125, 4.354, 16.804], [9.202, 8.287, 19.221], [5.945, 2.832, 22.899], [0.995, 1.349, 18.648], [0.709, 6.115, 20.662], [3.432, 8.623, 17.856], [2.107, 1.082, 22.41], [4.83, 1.082, 22.607], [8.61, 1.08, 23.998], [-0.421, 1.082, 22.603], [0.693, 6.333, 22.893], [0.005, 9.778, 18.883], [4.504, 2.831, 24.424], [5.946, 9.831, 22.896], [-0.594, 2.717, 19.035], [4.832, 8.081, 22.606], [8.608, 4.581, 24.001], [7.313, 9.834, 24.372], [7.389, 7.956, 20.24], [2.105, 4.582, 22.412], [9.755, 6.332, 24.422], [0.91, 8.691, 13.841], [0.871, 2.296, 13.499], [2.362, 7.697, 17.219], [0.203, 10.289, 12.422], [7.772, 3.4, 11.908], [2.126, 10.778, 14.474], [2.943, 6.282, 17.089], [-0.564, 5.999, 15.496], [1.138, 7.727, 18.23], [8.523, 6.262, 20.42], [4.56, 10.47, 15.634], [9.79, 1.771, 11.034], [4.1, 7.894, 20.048], [7.592, 4.453, 16.69], [5.968, 8.68, 16.43], [7.65, 9.993, 16.181], [9.777, 7.278, 14.71], [9.578, 1.359, 14.482], [3.255, 8.808, 13.098], [0.902, 5.558, 15.596], [2.557, 0.759, 16.719], [2.014, 8.31, 15.892]]}, "run_times": ["melt and quench of 2 cells with the learned potential PET-MAD, 64 runs (166 atoms): 2,518 to 6,995 s each on 4 vCPUs (AMD EPYC, Intel Xeon).", "r²SCAN relaxation, 128 runs (166 atoms): 120 to 967 s each on 16 vCPUs (AMD EPYC, Intel Xeon).", "HSE06 single point, 4 runs (166 atoms): 465 to 1,938 s each on 16 vCPUs (AMD EPYC, Intel Xeon)."]}